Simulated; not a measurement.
{"formula": "TlNiPdF5", "space_group": "Imma", "property": "altermagnetism and spin splitting", "method": {"name": "r²SCAN+U (U = 2.4 eV on Ni)", "program": "dft", "known_error": "Its classing of a given order agreed with a second analysis for all 137 antiferromagnets in our tests, and r²SCAN overstated the largest splitting by 40% in the one metal that we set against photoemission (Yang et al., arXiv:2405.12575)."}, "notes": ["These values belong to the calculated collinear order, which may well not be the real one, and another order would have others.", "The remaining notes are on the crystal's structure and ground state.", "In our tests on five chlorides and bromides, the gap in r²SCAN with a U was up to 1.5 eV too narrow. We have tested no fluoride, whose gap may be several eV too narrow.", "r²SCAN+U can choose the wrong magnetic order, or give one to a crystal that really has none."], "caution": "Some of these results are doubtful; see the notes after them.", "values": {"is_altermagnet": true, "largest_spin_moment_within_a_sphere_μB": 1.74, "wave_type": "d", "mean_splitting_in_the_top_1_eV_of_filled_states_eV": 0.003, "mean_splitting_in_the_bottom_1_eV_of_empty_states_eV": 0.025, "largest_splitting_in_those_filled_states_eV": 0.015, "is_clearly_below_other_sorts_of_order": false, "best_other_order_less_best_altermagnet_meV_per_magnetic_atom": 0.8}, "structure": {"cell": {"a": 6.089, "b": 7.457, "c": 10.583}, "sites": [["Tl", "4e", 0, 0.25, 0.6079], ["Ni", "4a", 0, 0, 0], ["Pd", "4c", 0.25, 0.25, 0.25], ["F", "4e", 0, 0.25, 0.9316], ["F", "16j", 0.2457, 0.0622, 0.1186]], "relaxed_in": "r²SCAN+U (U = 2.4 eV on Ni)", "starting_structure": "a calculated one, made by putting other elements into a structure from the Materials Project or the Crystallography Open Database and relaxing it with the learned potential PET-OMat"}, "ground_state": {"method": "r²SCAN+U", "program": "dft", "energy_above_hull_meV_per_atom": 13, "magnetic_order": "antiferromagnetic"}, "notes_on_the_results": {"notes": ["In the calculated order, spins are opposed in all of the Ni–Ni pairs at 3.73 Å. The real crystal's pattern can be another.", "It is an altermagnet, of d-wave type. No translation or inversion takes one spin's atoms to the other's, but a twofold rotation does. So the two spins' bands are split, with a sign that changes across two surfaces through Γ. Of the orders that were searched, the best that isn't an altermagnet lies within 1 meV per Ni of it, which is too close to rank. That compares the best order of each sort on the structure and k-points of the search's rougher runs, and so leaves out what each gains by relaxing. The two oppose about the same shares of the near pairs of spins, so a list of orders by those shares may show them as one. An order that alternates from cell to cell is no altermagnet. For each of the 4 distinct ways to double the cell, the one that is most like this order was also run, with no atom moved from this order's own relaxed structure. The lowest of those, which alternates across the (101) planes, lies within 1 meV per Ni of it, which is too close to rank. The energy that is given for the best other order counts the lowest of the doubled cells too.", "The splittings leave out spin–orbit coupling, and are between each band and the same band of the other spin at its k-point. A mean splitting is over a mesh of 1,009 k-points that is skewed to keep off the planes where symmetry allows no splitting. The largest splitting found in the top 1 eV of the filled states is 0.015 eV, between −0.07 and −0.05 eV from the valence top, at the zone-boundary point k = (0, 0.5, 0.5). Bands are paired in order of energy, which understates a splitting where they cross. Here k is in the reciprocal axes of the conventional cell."]}, "run_times": {"this_property": ["r²SCAN+U single point with band energies (16 atoms, 160 k-points, bands at 504 k-points, spin-polarised): 84 s on 16 vCPUs (Intel Xeon).", "r²SCAN+U single point, 5 runs (spin-polarised): from 13 s (16 atoms, 128 k-points) to 76 s (32 atoms, 64 k-points) on 16 vCPUs, summing to 3.2 min.", "Together these used 73 vCPU-minutes."]}}